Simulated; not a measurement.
{"material": "amorphous SiO₂/largely crystalline HfO₂ with an oxide layer of 75% Mo and 25% In", "family": "dipole layers between amorphous silica and largely crystalline hafnia", "design": {"dopant": "Mo", "codopant": "In", "share": 25}, "added_cations_1e14_per_cm2": {"In": 1.81, "Mo": 5.44}, "method": "Learned potentials made this structure. NEP89 quenched the two films, and PET-MAD relaxed them, and then, with every mass set to 25 u, melted the middle of the stack at 5000 K, held it at 3200 K for 4.5 ps, cooled it to 1400 K in 9 ps and then to 100 K, and relaxed it. r²SCAN at 500 eV (PAW, Γ point, dipole correction) then relaxed it for up to 12 steps, towards 0.12 eV/Å. Atoms tagged 0 stayed where the potentials put them, and those tagged 2 moved as one body. The undoped stacks' and crystalline oxides' values were calculated beforehand in the DFT code, with the same PAW files. A threshold shift is the vacuum step of a blank, which is the same stack with a layer of HfO₂, less this stack's.", "check_against_measurements": "This method missed its check: for six elements, differences between mean shifts were 0.32 V off, where 0.25 was allowed and predicting no change gives 0.44. That supports a large change's direction, and not its size. The other quantities are unchecked. No measured shift was compared for In. No measured shift was compared for Mo.", "limits": "There is no silicon channel, gate metal or fixed charge, and the layer was put at the interface by hand. The potentials have no explicit long-range electrostatics. PET-MAD's energies favour large dipoles more than r²SCAN's do, so it probably exaggerates differences between layers. The slab's free faces can set its gap. The melt's height is fixed by an assumed volume for each oxide, which the added thickness mostly repeats.", "note": "This is one small glass. Its step scatters from glass to glass by 0.6 to 1.2 V, depending on the layer, so only the mean of many is a prediction. A state's shares are as the DFT code divides it among the atoms, and another division would give other shares.", "zero_of_the_shifts": "The blank only adds HfO₂ to HfO₂, which should shift nothing, yet its vacuum step lies 0.26 ± 0.05 V from that of the stack with no layer, for an unknown cause. So the zero of these shifts is unsure by about that much, and those from the blank were mostly more negative than the measured ones.", "threshold_shift_of_all_cells_V": {"mean": -0.289, "standard_error": 0.073, "cells": 125, "mean_from_the_stack_with_no_layer": -0.028}, "r2SCAN": {"vacuum_step_hafnia_less_silica_eV": -1.321, "slab_gap_eV": 2.831, "highest_filled_state_shares": {"O": 0.96, "Si": 0.0, "Hf": 0.04, "In": 0.0, "Mo": 0.0}, "lowest_empty_state_shares": {"O": 0.37, "Si": 0.0, "Hf": 0.06, "In": 0.01, "Mo": 0.56}, "threshold_shift_V": -0.607, "largest_force_left_eV_per_angstrom": 0.667, "dopants": {"In": {"effective_coordination_number": 3.91, "oxygen_bond_angstrom": 2.046, "share_of_its_oxygens_on_Si": 0.25, "share_of_its_oxygens_on_Hf": 0.12}, "Mo": {"effective_coordination_number": 4.03, "oxygen_bond_angstrom": 1.788, "share_of_its_oxygens_on_Si": 0.04, "share_of_its_oxygens_on_Hf": 0.63}}, "Si_O_Si_bridges": 46, "oxygens_on_one_Si": 4, "O_O_bonds": 0}, "structure_from_the_learned_potentials": {"cell_angstrom": [10.5, 10.5, 30.0], "elements": "O O O O Si O O Si Si Si O O Si O O O O Si Si O O O O O Si Si O Si O O O O O Si Si Si O Si Si Si Si O O O O O O Si O O O O O O O O O O Si Si Si O O Si O O Si O O O Si O O O O O Hf O O Hf O O O O Hf O O O O O O O Hf O Hf O Hf O O Hf O O Hf Hf Hf Hf O Hf Hf O O Hf O O Hf O O O O O O Hf Hf O Hf O O O O O Hf Hf Hf O O Hf O Hf O O Hf O O O O O O In Mo O Mo O O O O Mo O Mo O O O O O O O O O Mo O In O Mo O", "tags": "10110100000110001001000101100101011111111000110110010101111011101001000121111222212212211111221112221112111221121212212121112112121222221221122211111111111111111111111111111", "positions_angstrom": [[2.251, 6.399, 10.172], [8.428, 9.501, 7.227], [1.202, 2.615, 9.456], [0.426, 6.665, 12.37], [6.46, 1.243, 5.75], [6.266, 9.053, 11.653], [7.334, 5.438, 5.467], [0.918, 10.482, 6.265], [5.293, 10.36, 7.995], [8.407, 6.592, 5.926], [3.147, 2.494, 5.833], [8.944, 4.939, 12.361], [7.513, 8.134, 11.092], [2.041, 4.934, 5.804], [6.105, 4.55, 7.717], [6.341, 0.931, 7.343], [5.141, 10.317, 9.6], [0.314, 2.493, 8.077], [7.405, 8.448, 7.922], [1.836, 10.075, 9.809], [0.814, 1.424, 6.987], [8.409, 8.034, 5.095], [5.873, 8.886, 7.534], [4.65, 5.286, 9.853], [0.693, 5.272, 6.671], [4.858, 9.299, 10.848], [5.57, 1.823, 12.036], [3.574, 0.929, 5.879], [9.287, 2.164, 8.47], [5.272, 2.759, 9.537], [3.861, 0.274, 7.354], [3.627, 9.937, 11.717], [2.281, 0.068, 5.366], [0.526, 9.507, 9.045], [10.347, 8.23, 12.622], [10.35, 5.283, 11.684], [6.538, 5.283, 13.477], [0.858, 6.548, 9.413], [9.017, 1.332, 9.84], [7.347, 5.183, 12.091], [2.062, 10.271, 11.407], [7.872, 6.982, 7.418], [10.147, 10.115, 5.316], [5.003, 0.852, 5.08], [4.403, 7.857, 10.275], [0.209, 8.012, 9.537], [0.218, 3.897, 7.336], [6.33, 2.467, 10.739], [1.762, 1.356, 11.734], [9.927, 5.966, 5.9], [1.153, 6.205, 7.899], [3.793, 6.12, 12.228], [7.592, 0.254, 5.09], [1.017, 9.278, 12.157], [3.555, 4.084, 7.844], [7.455, 1.401, 10.233], [0.964, 5.092, 14.729], [7.166, 6.558, 11.262], [0.838, 2.51, 11.057], [6.264, 4.364, 6.085], [3.791, 6.403, 10.657], [9.748, 10.405, 9.534], [10.264, 5.54, 10.086], [4.898, 4.13, 8.758], [9.784, 2.039, 11.098], [6.743, 2.852, 5.636], [3.355, 4.049, 6.218], [0.906, 3.992, 11.84], [0.94, 9.397, 7.469], [4.732, 4.597, 5.53], [8.635, 9.6, 5.618], [7.594, 8.479, 9.516], [4.624, 9.471, 23.104], [8.436, 5.94, 19.333], [3.785, 5.784, 15.22], [5.703, 5.939, 19.308], [6.553, 4.987, 15.417], [7.392, 0.724, 24.864], [2.095, 9.469, 22.898], [0.852, 2.471, 24.486], [7.392, 7.727, 24.876], [8.562, 7.703, 21.261], [7.392, 4.22, 24.87], [4.949, 4.225, 24.912], [4.3, 0.887, 19.385], [4.949, 7.719, 24.915], [4.628, 2.473, 23.099], [6.029, 8.74, 18.455], [8.358, 0.773, 21.269], [8.533, 4.061, 21.151], [3.203, 4.253, 21.303], [5.717, 1.182, 17.423], [6.097, 2.472, 24.493], [9.871, 9.47, 23.107], [4.505, 4.327, 19.73], [10.101, 4.231, 17.277], [7.177, 2.454, 20.831], [4.95, 0.724, 24.915], [7.344, 5.98, 22.915], [6.096, 9.471, 24.496], [1.426, 7.436, 16.378], [3.193, 5.923, 19.319], [9.765, 7.642, 19.537], [0.847, 5.972, 24.489], [1.823, 2.465, 20.793], [1.979, 9.356, 20.778], [5.616, 2.603, 19.44], [3.509, 7.721, 23.384], [6.092, 5.972, 24.496], [3.301, 0.835, 21.221], [0.432, 5.972, 19.221], [8.756, 7.723, 23.397], [3.541, 9.478, 19.447], [7.342, 9.473, 22.911], [7.075, 6.008, 20.818], [4.626, 5.973, 23.096], [10.205, 4.225, 24.917], [5.971, 4.267, 21.175], [2.146, 7.724, 24.862], [4.039, 7.686, 17.427], [9.872, 5.975, 23.103], [1.808, 5.946, 20.771], [7.266, 9.493, 20.76], [10.256, 0.129, 16.966], [3.512, 4.222, 23.381], [6.01, 7.84, 20.924], [3.166, 2.655, 19.313], [2.099, 2.474, 22.898], [0.686, 4.128, 20.828], [2.146, 4.218, 24.855], [4.498, 7.606, 19.478], [3.514, 0.722, 23.381], [8.76, 4.224, 23.396], [10.206, 0.723, 24.915], [9.875, 2.475, 23.103], [0.851, 9.469, 24.488], [0.748, 7.734, 21.013], [8.763, 0.723, 23.393], [2.146, 0.719, 24.852], [8.941, 8.428, 11.805], [9.737, 4.3, 19.339], [2.096, 5.978, 22.902], [10.203, 7.72, 24.92], [7.348, 2.477, 22.909], [0.908, 0.618, 20.513], [6.924, 3.897, 11.196], [5.47, 3.227, 14.782], [2.632, 5.158, 13.52], [7.369, 8.237, 17.348], [7.556, 3.174, 16.178], [10.016, 4.329, 15.492], [5.934, 0.46, 20.476], [5.516, 4.122, 17.38], [9.921, 2.789, 14.816], [0.285, 2.312, 18.939], [3.164, 7.363, 15.944], [6.652, 6.793, 16.46], [6.594, 2.695, 17.586], [8.351, 9.123, 19.099], [2.307, 0.69, 17.923], [3.156, 3.17, 13.259], [0.692, 9.225, 19.002], [8.54, 5.337, 15.192], [7.55, 9.457, 16.204], [10.013, 8.471, 14.147], [9.204, 7.605, 17.39], [4.15, 0.813, 14.377], [4.612, 2.226, 13.609], [3.267, 7.652, 21.227], [10.333, 8.714, 16.063], [8.005, 2.83, 18.869], [0.673, 0.586, 18.435], [3.414, 8.587, 14.806]]}, "structure_after_r2SCAN": {"cell_angstrom": [10.5, 10.5, 30.0], "elements": "O O O O Si O O Si Si Si O O Si O O O O Si Si O O O O O Si Si O Si O O O O O Si Si Si O Si Si Si Si O O O O O O Si O O O O O O O O O O Si Si Si O O Si O O Si O O O Si O O O O O Hf O O Hf O O O O Hf O O O O O O O Hf O Hf O Hf O O Hf O O Hf Hf Hf Hf O Hf Hf O O Hf O O Hf O O O O O O Hf Hf O Hf O O O O O Hf Hf Hf O O Hf O Hf O O Hf O O O O O O In Mo O Mo O O O O Mo O Mo O O O O O O O O O Mo O In O Mo O", "tags": "10110100000110001001000101100101011111111000110110010101111011101001000121111222212212211111221112221112111221121212212121112112121222221221122211111111111111111111111111111", "positions_angstrom": [[2.299, 6.422, 10.172], [8.428, 9.501, 7.227], [1.225, 2.569, 9.438], [0.478, 6.596, 12.337], [6.46, 1.243, 5.75], [6.314, 9.004, 11.651], [7.334, 5.438, 5.467], [0.918, 10.482, 6.265], [5.293, 10.36, 7.995], [8.407, 6.592, 5.926], [3.147, 2.494, 5.833], [9.064, 4.796, 12.267], [7.557, 8.068, 11.11], [2.041, 4.934, 5.804], [6.105, 4.55, 7.717], [6.341, 0.931, 7.343], [5.171, 10.31, 9.603], [0.314, 2.493, 8.077], [7.405, 8.448, 7.922], [1.87, 10.024, 9.798], [0.814, 1.424, 6.987], [8.409, 8.034, 5.095], [5.873, 8.886, 7.534], [4.658, 5.25, 9.885], [0.693, 5.272, 6.671], [4.918, 9.266, 10.835], [5.596, 1.694, 11.964], [3.574, 0.929, 5.879], [9.287, 2.164, 8.47], [5.289, 2.748, 9.517], [3.861, 0.274, 7.354], [3.67, 9.864, 11.712], [2.281, 0.068, 5.366], [0.544, 9.48, 9.045], [10.41, 8.145, 12.601], [10.474, 5.202, 11.651], [6.819, 5.032, 13.564], [0.899, 6.533, 9.417], [9.052, 1.308, 9.831], [7.475, 5.072, 12.099], [2.108, 10.211, 11.392], [7.872, 6.982, 7.418], [10.147, 10.115, 5.316], [5.003, 0.852, 5.08], [4.476, 7.833, 10.231], [0.226, 7.987, 9.546], [0.218, 3.897, 7.336], [6.353, 2.416, 10.702], [1.828, 1.297, 11.717], [9.927, 5.966, 5.9], [1.153, 6.205, 7.899], [3.864, 6.198, 12.242], [7.592, 0.254, 5.09], [1.074, 9.214, 12.151], [3.555, 4.084, 7.844], [7.489, 1.364, 10.21], [1.429, 5.023, 14.85], [7.222, 6.49, 11.355], [0.894, 2.448, 11.047], [6.264, 4.364, 6.085], [3.834, 6.41, 10.654], [9.771, 10.38, 9.52], [10.351, 5.475, 10.061], [4.898, 4.13, 8.758], [9.837, 1.986, 11.094], [6.743, 2.852, 5.636], [3.355, 4.049, 6.218], [1.019, 3.918, 11.813], [0.94, 9.397, 7.469], [4.732, 4.597, 5.53], [8.635, 9.6, 5.618], [7.607, 8.409, 9.523], [5.493, 8.797, 22.997], [9.313, 5.304, 19.213], [4.568, 5.497, 15.139], [6.582, 5.325, 19.223], [7.026, 4.482, 15.426], [8.262, 0.051, 24.757], [2.964, 8.795, 22.791], [1.722, 1.797, 24.379], [8.262, 7.053, 24.769], [9.439, 7.042, 21.143], [8.261, 3.546, 24.763], [5.818, 3.551, 24.806], [5.166, 0.226, 19.282], [5.818, 7.045, 24.808], [5.497, 1.799, 22.992], [6.909, 8.159, 18.546], [9.22, 0.087, 21.148], [9.405, 3.376, 21.014], [4.08, 3.576, 21.188], [6.466, 0.504, 17.378], [6.967, 1.798, 24.386], [10.74, 8.797, 23.0], [5.403, 3.676, 19.602], [10.728, 3.622, 17.171], [8.038, 1.749, 20.724], [5.82, 0.05, 24.808], [8.213, 5.306, 22.808], [6.965, 8.797, 24.389], [2.54, 7.659, 15.581], [4.078, 5.275, 19.234], [10.654, 6.979, 19.419], [1.716, 5.298, 24.382], [2.704, 1.832, 20.683], [2.824, 8.718, 20.681], [6.466, 1.919, 19.377], [4.379, 7.048, 23.277], [6.961, 5.298, 24.389], [4.142, 0.187, 21.122], [1.317, 5.299, 19.087], [9.626, 7.049, 23.29], [4.385, 8.832, 19.389], [8.211, 8.799, 22.804], [7.954, 5.348, 20.715], [5.496, 5.3, 22.989], [11.074, 3.551, 24.81], [6.857, 3.609, 21.051], [3.015, 7.051, 24.755], [4.768, 7.174, 17.435], [10.742, 5.301, 22.996], [2.688, 5.281, 20.668], [8.091, 8.805, 20.643], [11.001, -0.406, 16.928], [4.382, 3.549, 23.274], [6.862, 7.153, 20.922], [4.036, 1.992, 19.194], [2.968, 1.8, 22.791], [1.558, 3.499, 20.763], [3.015, 3.545, 24.748], [5.362, 6.96, 19.455], [4.384, 0.048, 23.274], [9.63, 3.55, 23.289], [11.075, 0.049, 24.808], [10.744, 1.801, 22.996], [1.72, 8.795, 24.381], [1.615, 7.069, 20.889], [9.632, 0.049, 23.286], [3.015, 0.046, 24.745], [8.994, 8.375, 11.806], [10.612, 3.648, 19.27], [2.966, 5.304, 22.795], [11.073, 7.046, 24.813], [8.217, 1.804, 22.802], [1.749, -0.025, 20.417], [6.944, 3.831, 11.198], [5.827, 2.813, 14.768], [3.088, 5.055, 13.655], [8.202, 7.649, 17.332], [8.083, 2.521, 15.964], [10.602, 3.937, 15.428], [6.781, -0.19, 20.435], [6.266, 3.492, 17.399], [10.741, 2.481, 14.599], [1.174, 1.727, 18.882], [4.289, 7.212, 15.761], [7.354, 6.24, 16.503], [7.371, 2.019, 17.49], [9.24, 8.457, 18.993], [3.114, 0.036, 17.819], [3.387, 3.042, 13.396], [1.543, 8.591, 18.892], [9.015, 4.727, 15.101], [8.216, 8.908, 16.234], [10.124, 8.329, 14.148], [10.067, 7.044, 17.194], [4.246, 0.553, 14.334], [4.786, 1.976, 13.626], [4.119, 6.994, 21.144], [11.097, 8.272, 15.872], [8.814, 2.123, 18.694], [1.493, -0.035, 18.36], [5.266, 8.288, 14.888]]}, "run_times": ["melt and quench of 2 cells with the learned potential PET-MAD, 64 runs (173 atoms): 3,303 to 6,552 s each on 4 vCPUs (AMD EPYC).", "r²SCAN relaxation, 128 runs (173 atoms): 122 to 1,024 s each on 16 vCPUs (AMD EPYC, Intel Xeon).", "HSE06 single point, 3 runs (173 atoms): 577 to 1,211 s each on 16 vCPUs (AMD EPYC, Intel Xeon)."]}